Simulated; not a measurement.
{"formula": "Y3Ni2Ge4", "space_group": "C2/m", "property": "Bader charges", "method": {"name": "r²SCAN, with Bader's analysis of the density", "program": "our DFT code", "known_error": "In our tests on over 100 crystals, our DFT code's and VASP's mean charges of an element differed by 0.01 e in the median, and by about 0.3 e at most, in perchlorates, where our DFT code's match a calculation with all the electrons."}, "notes": ["Sites are numbered by element in the order of the structure's list, and are given only where an element's atoms differ by 0.05 e or more.", "A Bader charge is not an oxidation state: in a salt it's usually smaller, and in an alloy it also counts how the atoms share the space.", "Our own script averages the atoms' charges, and gives any maximum of the density on a bond between two like atoms of a non-metal or metalloid to those atoms.", "Electrons between the atoms, as in an electride, count as an atom's unless the density has a maximum there."], "structure": {"cell": {"a": 10.617, "b": 4.13, "c": 8.032, "beta": 106.61}, "sites": [["Y", "2a", 0, 0, 0], ["Y", "4i", 0.3757, 0, 0.3072], ["Ni", "4i", 0.3065, 0, 0.6292], ["Ge", "4i", 0.0922, 0, 0.3993], ["Ge", "4i", 0.2913, 0, 0.9226]], "relaxed_in": "r²SCAN", "starting_structure": "a calculated one from the Open Quantum Materials Database"}, "values": {"mean_charges_e": {"Y": 1.63, "Ni": -0.46, "Ge": -0.99}, "charges_of_unlike_sites_e": {"Ge1": -0.91, "Ge2": -1.08}, "mean_basin_volumes_Å3": {"Y": 15.6, "Ni": 14.9, "Ge": 23.0}}, "ground_state": {"method": "r²SCAN", "program": "our DFT code", "energy_above_hull_meV_per_atom": 6, "magnetic_order": "none"}, "run_times": {"this_property": ["Our DFT code, r²SCAN single point with Bader charges (9 atoms, 576 k-points): 19 s on 16 vCPUs (AMD EPYC)."]}}